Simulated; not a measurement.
{"title": "A matched pair for the selective deposition of Ru: RuO₄, with pyrrole as the inhibitor, on TiN(100) and on SiO₂", "precursor": "RuO₄ [ruthenium tetroxide]", "inhibitor": "pyrrole", "co-reactant": "H₂ [hydrogen]", "series": ["Selective deposition: each precursor, after pyrrole, on two surfaces. The first is bare TiN(100), and the second is amorphous SiO₂ with 4.1 OH per nm²", "Selective deposition: RuO₄ [ruthenium tetroxide], after each inhibitor, on two surfaces. The first is bare TiN(100), and the second is amorphous SiO₂ with 4.1 OH per nm²"], "method": "Plane-wave PAW DFT, on periodic slabs. Learned potentials quenched any glass and proposed the poses and paths, and r²SCAN+rVV10 refined the lowest, so it gives the structures, bond lengths and charges. The other functionals' energies are single points on those structures, with hybrids only where the slab has a gap. A lower pose or path may exist, and only a few sorts of first reaction were searched. On a layer those were up to three sorts at what is left of the surface, and one attack on the inhibitor.", "known_errors": "Such calculations failed our test of whether they predict a measured selectivity. A kinetic rule, which we fixed beforehand, turned their energies into a call of growth on one surface, on the other, or with no selectivity. It was right for 22 of 50 published cases (44%), where always saying “no selectivity” is right for 25. Of the 25 selective cases it got 6 and had 3 backwards, and it called 9 of the other 25 selective. Where all the functionals agreed it was right for 19 of 38. On 24 further cases it got 11, as does that same guess. This tests the slabs, the energies and that rule together, and says nothing of any one energy's accuracy. The simpler comparisons of rates that are given here weren't tested themselves, and neither they nor the methods' agreement should be read as a forecast of whether or where a film grows. Each surface is one small, ideal patch, which is taken to stay as it is. A rate is that of the most reactive site that was found, however scarce, so a face with few such sites can seem as reactive as one with many. Steps, grain boundaries, dirt, later reactions, the precursor's decomposition in the gas and the growth of nuclei are left out, so a ratio of first steps' rates isn't a film's selectivity. This method's transition states missed our check against measurements: r²SCAN+rVV10 put 18 of 19, mostly of small molecules on silicon and metals, lower against the gas than experiments do, and was off by 0.38 eV on average (76% of their mean size, or 3.7 decades in a rate at 250 °C), and rev-vdW-DF2 by 0.30 eV (59%). A second check judged r²SCAN+rVV10's mean errors by pass marks that we fixed beforehand. Its measurements are mostly of small molecules, and its desorptions mostly of weakly bound ones, near 200 K. The 55 free-energy barriers to desorption from metals were 22% off, mostly too high, which passes, but is no better than guessing one value for all (rev-vdW-DF2 was 30% off, mostly too low, and misses). Without Au and Ag r²SCAN+rVV10's error is 32%, which would miss. The 31 on bare oxides and graphite were 18% off, which passes (rev-vdW-DF2 was 29% off, and misses). The 20 prefactors of desorption were 1.5 decades off, mostly too high, which only just passes, but is no better than guessing one value for all. The 16 free-energy barriers to a first reaction on metals were 26% off, mostly too low, which misses (rev-vdW-DF2 was 26% off, mostly too low, and misses). The 14 free-energy barriers to a layer's decomposition on metals were 51% off, mostly too high, which misses, and is no better than guessing one value for all (rev-vdW-DF2 was 50% off, and misses). The worst was four times too high, in a perfect layer that left its fragments no free site, and 3 more layers gave no value. The 10 chances that a precursor reacts at a collision were 4.2 decades off, too high in 8, which misses, and is no better than guessing one value for all (rev-vdW-DF2 was 4.0 decades off, too high in 8, and misses). About half of those references are our estimates from the dose that saturates a face, whereas the calculation is for its best site. The 12 chances that H₂ or CH₄ reacts at a collision with a metal were 1.6 decades off, too high in 12, which passes (rev-vdW-DF2 was 1.0 decades off, too high in 10, and passes). The 43 full layers' densities were 27% off, which misses. On metals the outcome was right for 42 of 43 molecules that react on heating, and 18 of 27 that leave whole, which misses. Another 5 of its slowest cases hadn't ended. No rate was checked for a precursor of Mo, Ru or Hf, on a native oxide, or for any precursor on a layer. The SiO₂ slab isn't in its lowest form. The values here count from the slab as it was prepared, unless they say otherwise.", "definitions": "Energies are electronic ones, in eV, with no zero-point term. A binding energy, a top and a reaction energy count from the surface and the molecule apart, and are negative where they lie lower. A reaction's top is its highest saddle, or what stands in for one, and its products may lie higher still. Its barrier is that top above the whole molecule's bound state, as it's given. No barrier was searched between that state and the gas or a path's start, so the desorption barrier is taken as the binding's size. A reaction's values are those of the site where its path was followed, and its product may lie lower at another. A table of the fastest reaction's rates takes each method's own fastest at each temperature. But on a layer each reaction's way in from the gas was followed too, and gives the top where it's the harder step. A layer's loss counts from the intact layer, with any co-reactant apart. It's that of one of the better-held molecules, so a weaker one may go sooner, and the last ones later. A method that has no value for it is given r²SCAN+rVV10's in the fates. Those and the uptakes are a freshly dosed layer's, before any co-reactant. A star marks what is bound to the surface, and ·H a molecule or ligand that has taken up a hydrogen.", "rates": {"about": "Rates are by transition-state theory, from each named method's energies on r²SCAN+rVV10's structures, with a value for each temperature. The spread is the range of the methods' logarithms. rev-vdW-DF2 and optB88-vdW are close kin, so their agreement shows little. Gases are ideal, with their translation, rigid rotation, symmetry number and spin. Calculated vibrations are r²SCAN+rVV10's harmonic ones, of the whole molecule and of the surface's light atoms that it engages. A small imaginary one counts as real, and any under 50 cm⁻¹ is raised to that. Vibrations from the clean face are r²SCAN+rVV10's harmonic ones for the same sort of state without the inhibitor, so they leave out any entropy that crowding takes. Estimated vibrations come from a rule of ours, which turns a gas's rigid motions into soft vibrations and is fitted to calculated ones, so their prefactors are only typical ones. On 919 calculated states, most of them outside that fit, it misses the free energy's thermal part by 12% on average (about 13-fold in a rate at 280 °C), and by far more with bulky ligands, so it's shifted to match a like calculated state where there is one. Every site is taken to cover 0.2 nm², to match the calculated one, to ignore its neighbours and to trap each molecule that strikes it while it's empty. Desorption follows from that by detailed balance. “At once” marks a constant over kT/h, about 10¹³ s⁻¹, where this theory fails and no spread is given. A reaction's rate is how fast an unreacted site is converted for good, if that were its only reaction. A product can fall back until its by-product leaves, or until a further step uses it up, which is assumed to take a second. Only the time that a site spends unreacted is counted, so a rate can exceed that step's. A layer's group that leaves as a molecule counts as lost only once it's in the gas. An H atom that splits off an arriving molecule on a metal is assumed not to return. The rate includes the wait for a molecule, so it can't exceed the collisions, and methods that all reach that limit may still differ on the barrier. Tunnelling, other conformers and a weakly bound molecule's free gliding are left out, so the spread isn't the whole error. These are single steps on an ideal face, and not rates of growth.", "celsius": [150, 250, 350], "pressures_Pa": {"precursor": 10, "inhibitor": 100, "co-reactant": 100}}, "surfaces": {"TiN(100)": {"is": "bare TiN(100)", "work_function_eV": {"r²SCAN+rVV10": 2.79}}, "SiO₂": {"is": "amorphous SiO₂ with 4.1 OH per nm²", "note": "This is one patch of 1.5 nm² of one glass, whose sites differ from each other and from other patches'. It has strained small rings, and hollows about 5 Å deep.", "slab's_band_edges_from_the_vacuum_eV": {"r²SCAN+rVV10": {"highest_filled": -8.15, "lowest_empty": -1.93}, "HSE06-D3(BJ)": {"highest_filled": -9.09, "lowest_empty": -1.75}}}}, "precursor_on_the_clean_surfaces": {"TiN(100)": {"cell": "1.16 nm², 104 atoms before the gas, 3×3 k-points and 540 eV", "doubts": ["Some of these results are doubtful; see the notes after them."], "whole_molecule": {"held_by": "4 bonds between its O and the face's Ti and 1 bond between its Ru and the face's N", "shortest_distances_Å": {"its O to the face's Ti": 1.73, "its Ru to the face's N": 1.98}, "its_most_stretched_bond": "Ru–O, by 22%", "bader_charge_of_the_bound_molecule_e": -2.63, "binding_energy_eV": {"r²SCAN+rVV10": -8.75, "rev-vdW-DF2": -7.29, "optB88-vdW": -7.72, "spread": "1.46 eV (17%)"}, "vibrations": "calculated", "desorption": {"log10_prefactor_per_second_at_250_C": 17.5, "log10_rate_constant_per_second": {"r²SCAN+rVV10": [-85.8, -66.1, -52.7], "rev-vdW-DF2": [-68.4, -51.9, -40.8], "optB88-vdW": [-73.5, -56.1, -44.3], "spread": [17.4, 14.2, 11.9]}}}, "fastest_reaction_by_r²SCAN+rVV10_at_250_C": {"equation": "RuO₄ → RuO₂* + O* + O*, in which further bonds part too", "doubts": ["Some of these results are doubtful; see the notes after them."], "sort": "scission of its Ru–O bond", "lengths_at_its_top_Å": {"Ru–O, parting": 2.93}, "bader_charge_of_the_gas's_atoms_at_its_end_e": -3.13, "barrier_eV": {"r²SCAN+rVV10": 1.77, "rev-vdW-DF2": 1.67, "optB88-vdW": 1.65, "spread": "0.12 eV (7%)"}, "top_eV": {"r²SCAN+rVV10": -6.99, "rev-vdW-DF2": -5.62, "optB88-vdW": -6.07, "spread": "1.37 eV (20%)"}, "reaction_energy_eV": {"r²SCAN+rVV10": -7.85, "rev-vdW-DF2": -6.43, "optB88-vdW": -6.95, "spread": "1.42 eV (18%)"}, "vibrations": "calculated", "log10_prefactor_per_second_at_250_C": 12.9, "notes_on_the_results": {"doubts": ["By r²SCAN+rVV10 at 250 °C its product mostly falls back, so its rate rests on the assumed further step, and would be higher if that is quicker.", "One of its bonds parts where no saddle was located, so its saddle is that of another stage.", "Bonds other than its own changed too, and the energies include that."]}}, "log10_rate_of_the_fastest_reaction_per_site_per_second": {"r²SCAN+rVV10": [-10.1, -8.1, -6.7], "rev-vdW-DF2": [-9.6, -7.7, -6.3], "optB88-vdW": [-8.6, -6.8, -5.6], "spread": [1.5, 1.3, 1.1]}, "notes_on_the_results": {"doubts": ["The bound molecule has a bond far longer than in the gas (Ru–O, by 22%), so it's only loosely called whole."]}}, "SiO₂": {"cell": "1.45 nm², 101 atoms before the gas, 1×1 k-points and 540 eV", "whole_molecule": {"held_by": "no bond or hydrogen bond, going by distances", "shortest_distances_Å": {"its Ru to the face's O": 3.24}, "bader_charge_of_the_bound_molecule_e": -0.02, "binding_energy_eV": {"r²SCAN+rVV10": -0.64, "rev-vdW-DF2": -0.49, "optB88-vdW": -0.7, "HSE06-D3(BJ)": -0.7, "ωB97M-V": -0.62, "spread": "0.21 eV (33%)"}, "vibrations": "calculated", "desorption": {"log10_prefactor_per_second_at_250_C": 15.2, "log10_rate_constant_per_second": {"r²SCAN+rVV10": [8.9, 10.1, 10.9], "rev-vdW-DF2": [10.6, 11.5, 12.1], "optB88-vdW": [8.2, 9.5, 10.4], "HSE06-D3(BJ)": [8.2, 9.6, 10.5], "ωB97M-V": [9.1, 10.3, 11.1], "spread": [2.4, 2.0, 1.7]}}}, "fastest_reaction_by_r²SCAN+rVV10_at_250_C": {"equation": "O–H* + RuO₄ → O–RuO₃(OH)*", "doubts": ["Some of these results are doubtful; see the notes after them."], "sort": "addition of the face's O–H to its oxo ligand", "lengths_at_its_top_Å": {"O–H, parting": 1.39, "H–O, forming": 1.07, "Ru–O, forming": 2.22}, "bader_charge_of_the_gas's_atoms_at_its_end_e": -0.1, "barrier_eV": {"r²SCAN+rVV10": 1.28, "rev-vdW-DF2": 1.2, "optB88-vdW": 1.24, "HSE06-D3(BJ)": 1.5, "ωB97M-V": 1.59, "spread": "0.39 eV (30%)"}, "top_eV": {"r²SCAN+rVV10": 0.64, "rev-vdW-DF2": 0.71, "optB88-vdW": 0.53, "HSE06-D3(BJ)": 0.81, "ωB97M-V": 0.97, "spread": "0.44 eV (69%)"}, "reaction_energy_eV": {"r²SCAN+rVV10": 0.51, "rev-vdW-DF2": 0.62, "optB88-vdW": 0.41, "HSE06-D3(BJ)": 0.64, "ωB97M-V": 0.67, "spread": "0.26 eV (51%)"}, "vibrations": "calculated", "log10_prefactor_per_second_at_250_C": 11.0, "notes_on_the_results": {"doubts": ["By r²SCAN+rVV10 at 250 °C its product mostly falls back, so its rate rests on the assumed further step, and would be higher if that is quicker."]}}, "log10_rate_of_the_fastest_reaction_per_site_per_second": {"r²SCAN+rVV10": [-19.1, -17.8, -16.9], "rev-vdW-DF2": [-20.4, -18.8, -17.7], "optB88-vdW": [-17.9, -16.8, -16.0], "HSE06-D3(BJ)": [-20.7, -19.1, -17.9], "ωB97M-V": [-21.1, -19.4, -18.2], "spread": [3.2, 2.6, 2.2]}}}, "inhibitor_on_the_clean_surfaces": {"TiN(100)": {"cell": "1.16 nm², 104 atoms before the gas, 3×3 k-points and 510 eV", "whole_molecule": {"held_by": "no bond or hydrogen bond, going by distances", "shortest_distances_Å": {"its C to the face's Ti": 2.96}, "bader_charge_of_the_bound_molecule_e": 0.01, "binding_energy_eV": {"r²SCAN+rVV10": -0.8, "rev-vdW-DF2": -0.67, "optB88-vdW": -0.77, "spread": "0.13 eV (16%)"}, "vibrations": "calculated", "desorption": {"log10_prefactor_per_second_at_250_C": 16.1, "log10_rate_constant_per_second": {"r²SCAN+rVV10": [7.8, 9.4, 10.5], "rev-vdW-DF2": [9.4, 10.7, 11.6], "optB88-vdW": [8.1, 9.7, 10.7], "spread": [1.6, 1.3, 1.1]}}}, "fastest_reaction_by_r²SCAN+rVV10_at_250_C": {"equation": "pyrrole → NC₄H₄* + H*, by N–H scission, with the H going to the face's N", "doubts": ["Some of these results are doubtful; see the notes after them."], "sort": "scission of its N–H bond at the face's N", "lengths_at_its_top_Å": {"N–H, parting": 1.37, "H–N, forming": 1.22}, "bader_charge_of_the_gas's_atoms_at_its_end_e": -0.34, "barrier_eV": {"r²SCAN+rVV10": 0.57, "rev-vdW-DF2": 0.61, "optB88-vdW": 0.65, "spread": "0.08 eV (14%)"}, "top_eV": {"rev-vdW-DF2": -0.05, "optB88-vdW": -0.13}, "reaction_energy_eV": {"r²SCAN+rVV10": -0.58, "rev-vdW-DF2": -0.33, "optB88-vdW": -0.45, "spread": "0.25 eV (43%)"}, "vibrations": "calculated", "log10_prefactor_per_second_at_250_C": 12.5, "notes_on_the_results": {"doubts": ["By r²SCAN+rVV10 at 250 °C its H could return within a second, so its rate holds only if that H is carried off."]}}, "other_reactions": [{"equation": "pyrrole → C₄H₄N* + H*, by C–H scission, with the H going to the face's N", "r²SCAN+rVV10": {"top_eV": 0.49, "reaction_energy_eV": 0.3}, "notes_on_the_results": {"doubts": ["At 250 °C its product mostly falls back."]}}, {"equation": "pyrrole → C₄H₄N* + H*, by C–H scission, on the face's metal atoms", "r²SCAN+rVV10": {"top_eV": 0.85, "reaction_energy_eV": -0.11}}]}, "SiO₂": {"cell": "1.45 nm², 101 atoms before the gas, 1×1 k-points and 540 eV", "whole_molecule": {"held_by": "1 hydrogen bond between its H and the face's O", "shortest_distances_Å": {"its H to the face's O": 1.99}, "bader_charge_of_the_bound_molecule_e": 0.05, "binding_energy_eV": {"r²SCAN+rVV10": -0.9, "rev-vdW-DF2": -0.86, "optB88-vdW": -1.03, "HSE06-D3(BJ)": -0.96, "ωB97M-V": -0.9, "spread": "0.17 eV (19%)"}, "vibrations": "calculated", "desorption": {"log10_prefactor_per_second_at_250_C": 16.2, "log10_rate_constant_per_second": {"r²SCAN+rVV10": [6.8, 8.6, 9.8], "rev-vdW-DF2": [7.3, 9.0, 10.1], "optB88-vdW": [5.2, 7.4, 8.8], "HSE06-D3(BJ)": [6.1, 8.0, 9.3], "ωB97M-V": [6.9, 8.7, 9.9], "spread": [2.1, 1.6, 1.3]}}}, "fastest_reaction_by_r²SCAN+rVV10_at_250_C": {"equation": "OH* + pyrrole → NC₄H₄* + H₂O", "doubts": ["Its top is the highest structure on the lowest way through all that DFT's search calculated, and may be no true saddle.", "Some of these results are doubtful; see the notes after them."], "sort": "condensation of its N–H with the face's O–H group", "lengths_at_its_top_Å": {"N–H, parting": 1.44, "Si–O, parting": 1.74, "H–O, forming": 1.1, "Si–N, forming": 2.23}, "barrier_eV": {"r²SCAN+rVV10": 1.71, "rev-vdW-DF2": 1.68, "optB88-vdW": 1.73, "HSE06-D3(BJ)": 1.79, "ωB97M-V": 1.8, "spread": "0.12 eV (7%)"}, "top_eV": {"r²SCAN+rVV10": 0.81, "rev-vdW-DF2": 0.81, "optB88-vdW": 0.69, "HSE06-D3(BJ)": 0.82, "ωB97M-V": 0.9, "spread": "0.21 eV (26%)"}, "vibrations": "calculated", "log10_prefactor_per_second_at_250_C": 11.6, "notes_on_the_results": {"doubts": ["An approximate top stands in for its transition state, so its rate is rough."]}}, "other_reactions": [{"equation": "pyrrole → NC₄H₄* + H*, by N–H scission, opening one of the face's Si–O bonds", "r²SCAN+rVV10": {"top_eV": 1.3, "reaction_energy_eV": -0.05}}]}}, "inhibitor_layers": {"TiN(100)": {"form": "a layer of C₄H₄N from pyrrole, held by N–Ti bonds (pyrrole → C₄H₄N* + ½ H₂)", "molecules_in_the_cell": 7, "molecules_per_nm2": 3.9, "height_Å": 4.4, "bonds_to_the_face": {"C–Ti": {"for_each_molecule": 0.4, "mean_Å": 2.6}, "N–Ti": {"for_each_molecule": 1.0, "mean_Å": 2.07}}, "share_of_the_face_hidden_from_above": 0.86, "widest_opening_from_above_Å": 1.8, "widest_opening_with_one_missing_Å": 3.9, "energy_of_adding_the_first_eV": {"r²SCAN+rVV10": -1.28, "rev-vdW-DF2": -1.03, "optB88-vdW": -1.18, "spread": "0.25 eV (20%)"}, "loss_by_H₂": {"equation": "C₄H₄N* + H₂ → pyrrole + H*", "doubts": ["Some of these results are doubtful; see the notes after them."], "top_eV": {"r²SCAN+rVV10": 0.74, "rev-vdW-DF2": 0.79, "optB88-vdW": 0.79, "spread": "0.05 eV (7%)"}, "reaction_energy_with_the_by_product_in_the_gas_eV": {"r²SCAN+rVV10": 1.05, "rev-vdW-DF2": 0.96, "optB88-vdW": 1.14, "spread": "0.18 eV (17%)"}, "vibrations": "calculated", "log10_rate_per_molecule_per_second": {"r²SCAN+rVV10": [-6.4, -4.5, -3.2], "rev-vdW-DF2": [-6.9, -4.9, -3.6], "optB88-vdW": [-7.0, -5.0, -3.6], "spread": [0.6, 0.5, 0.4]}, "notes_on_the_results": {"doubts": ["A path with a saddle 0.15 eV lower was passed over, for its poorer product or its other stages.", "This is of H₂'s binding. The face has rearranged under the bound molecule, in that 1 of its Ti–C bonds parted. The binding includes that, and no barrier to it was searched for."]}}}, "SiO₂": {"form": "a layer of C₄H₄N from pyrrole, held by N–Si bonds, in place of some of the face's OH (pyrrole + OH* → C₄H₄N* + H₂O)", "molecules_in_the_cell": 4, "bonds_to_the_face": {"N–Si": {"for_each_molecule": 1.0, "mean_Å": 1.72}}, "share_of_the_face_hidden_from_above": 0.57, "widest_opening_from_above_Å": 4.4, "widest_opening_with_one_missing_Å": 6.9, "face's_protons_left_in_the_cell": {"O–H": 2}, "energy_of_adding_the_first_eV": {"r²SCAN+rVV10": 0.33, "rev-vdW-DF2": 0.31, "HSE06-D3(BJ)": 0.24, "ωB97M-V": 0.29}, "notes_on_the_results": {"doubts": ["By r²SCAN+rVV10 this form wouldn't be taken up in 100 s at 100 Pa and then stay for a second, between 100 and 300 °C, so the layer may not form.", "At 200 °C, with the inhibitor at 100 Pa and what it gives off at 0.1 Pa, this layer's free energy is about 1.1 eV a cell above that of the clean face, by r²SCAN+rVV10 and a lone molecule's thermal terms. So it would fill only with more of the inhibitor, or less of that gas."]}}}, "precursor_on_a_full_layer": {"TiN(100)": {"cell": "1.78 nm², with 223 atoms in the slab and its layer, 2×2 k-points and a cutoff of 540 eV", "doubts": ["Some of these results are doubtful; see the notes after them."], "whole_molecule": {"held_by": "bonding of its O to the face's Ti", "shortest_distances_Å": {"its O to the face's Ti": 1.75}, "height_of_its_Ru_above_the_undisturbed_layer's_highest_heavy_atom_Å": -1.4, "bader_charge_of_the_bound_molecule_e": -1.81, "binding_energy_eV": {"r²SCAN+rVV10": -5.48, "rev-vdW-DF2": -4.41, "optB88-vdW": -4.89, "spread": "1.07 eV (20%)"}, "vibrations": "estimated", "desorption": {"log10_prefactor_per_second_at_250_C": 17.8, "log10_rate_constant_per_second": {"r²SCAN+rVV10": [-47.2, -34.8, -26.3], "rev-vdW-DF2": [-34.4, -24.4, -17.6], "optB88-vdW": [-40.1, -29.0, -21.5], "spread": [12.8, 10.4, 8.7]}}}, "reactions": "No further reaction was searched, since in the learned potential the precursor reacts freely with the face itself. The products of scission of its Ru–O bond didn't keep their bonds as DFT relaxed them.", "notes_on_the_results": {"doubts": ["The search moved inhibitors by up to 2.1 Å across the face, and the energies include that. No barrier to those moves was calculated, so the layer may block more than this shows."]}}, "SiO₂": "It wasn't calculated, since this layer isn't shown to stay at any of these temperatures, by any of the methods."}, "precursor_on_a_layer_with_one_molecule_missing": {"TiN(100)": {"cell": "1.78 nm², with 214 atoms in the slab and its layer, 2×2 k-points and a cutoff of 540 eV", "not_searched": ["No further reaction was searched, since in the learned potential the precursor reacts freely with the face itself."], "whole_molecule": "No adsorbed state in which it stays whole is given.", "fastest_reaction_by_r²SCAN+rVV10_at_250_C": {"equation": "RuO₄ → RuO₃* + O*", "doubts": ["Some of these results are doubtful; see the notes after them."], "sort": "scission of its Ru–O bond", "lengths_at_its_top_Å": {"Ru–O, parting": 2.87}, "top_eV": {"r²SCAN+rVV10": -5.55, "rev-vdW-DF2": -4.45, "optB88-vdW": -4.85, "spread": "1.10 eV (20%)"}, "reaction_energy_eV": {"r²SCAN+rVV10": -7.9, "rev-vdW-DF2": -6.49, "optB88-vdW": -6.95, "spread": "1.41 eV (18%)"}, "vibrations": "from the clean face", "notes_on_the_results": {"doubts": ["Its saddle wasn't followed down to the reactants and the products.", "The search moved inhibitors by up to 2.5 Å across the face, and the energies include that. No barrier to those moves was calculated, so the layer may block more than this shows.", "Other bonds changed too, or an inhibitor was pushed up, and the energies include that."]}}, "log10_rate_of_the_fastest_reaction_per_site_per_second": {"r²SCAN+rVV10": [4.3, 4.3], "rev-vdW-DF2": [4.3, 4.3], "optB88-vdW": [4.3, 4.3]}, "notes_on_the_results": {"doubts": ["No sound bound state of the whole precursor was found."]}}, "SiO₂": "It wasn't calculated, since this layer isn't shown to stay at any of these temperatures, by any of the methods."}, "comparison": {"about": "These are calculated steps on ideal slabs, and no forecast of whether or where a film grows, even where the methods agree. A rule that we built on such steps called 22 of 50 published cases of selective deposition rightly (44%), where always saying “no selectivity” gets 25. What follows comes from the same states as the rates above. The precursor's uptake is how often an empty site gains it for at least a second. Where the bound molecule stays that long, every collision is assumed to count, less any that a calculated saddle before that state turns back. Otherwise it's the collisions times the chance of its likeliest reaction that leaves its central atom there. It has a range where a product can fall back or carry that atom off, or where the whole molecule, if it ignored its neighbours, would fill most sites but leaves within a second, as the further step that uses that state up takes a second or no time. Where r²SCAN+rVV10 has a by-product leave within that second, its calculated exit is the further step, and gives no range. By our own criterion the inhibitor stays where a lone molecule takes the layer's form within 100 s at 100 Pa, and then can't return to the gas within a second. A form that loses an H to a metal, or an acidic one to a bare metallic nitride's N or a metal's adsorbed O (whose hop to the metal is assumed), stays instead unless it's over 0.2 eV uphill in free energy, with that H adsorbed or gone as H₂ at 0.1 Pa, and always where we lack the H's energy. The layer is then taken to be complete, unless heat removes one of its molecules, or takes one over the top of a scission on a metal (other than a β hydrogen's), within a second, which may only thin it, and the precursor then has no rate. Nor has it where a form that wouldn't last crosses such a top, or loses one of two fragments other than H, sooner than it returns to the gas. Otherwise, where no form stays the surface is taken to be clean, though a few molecules may still break there, and where only another form does, whose layer wasn't calculated, the precursor has no rate. A layer is full by our own cut-off on what a further molecule gains, and a missing molecule's site is as it was before the inhibitor came. Further bonds, cross-links and reactions of a molecule's leftover ligands are left out, and only a few sorts of loss were searched. A form that has given off a by-product is assumed not to return, though on a hydroxylated oxide it might, by taking a neighbouring OH's proton.", "the_inhibitor's_fate": {"TiN(100)": {"note": "These leave out its decomposition, which has no calculated rate.", "r²SCAN+rVV10": ["stays unless it decomposes", "stays unless it decomposes", "stays unless it decomposes"], "rev-vdW-DF2": ["stays unless it decomposes", "stays unless it decomposes", "stays unless it decomposes"], "optB88-vdW": ["stays unless it decomposes", "stays unless it decomposes", "stays unless it decomposes"]}, "SiO₂": {"r²SCAN+rVV10": ["reacts too slowly to stay", "reacts too slowly to stay", "reacts too slowly to stay"], "rev-vdW-DF2": ["reacts too slowly to stay", "reacts too slowly to stay", "reacts too slowly to stay"], "optB88-vdW": ["reacts too slowly to stay", "reacts too slowly to stay", "reacts too slowly to stay"], "HSE06-D3(BJ)": ["reacts too slowly to stay", "reacts too slowly to stay", "reacts too slowly to stay"], "ωB97M-V": ["reacts too slowly to stay", "reacts too slowly to stay", "reacts too slowly to stay"]}}, "log10_of_the_precursor's_uptake_on_TiN(100)_over_that_on_SiO₂": {"without the inhibitor": {"r²SCAN+rVV10": ["11.3 to 23.4", "10.0 to 22.0", "9.1 to 21.1"], "rev-vdW-DF2": ["12.2 to 24.7", "10.7 to 23.1", "9.6 to 21.9"], "optB88-vdW": ["10.1 to 22.2", "9.0 to 21.1", "8.2 to 20.3"], "spread": [2.5, 2.0, 1.6]}}, "at_250_C": {"the inhibitor": "By r²SCAN+rVV10, on TiN(100) the inhibitor stays unless it decomposes, and on SiO₂ it reacts too slowly to stay. On TiN(100) the layer's form lasts only if the H that it loses is carried off. On TiN(100) no rate is given for the layer's loss by heat. On SiO₂ the inhibitor's own barrier is rough, as its top is no saddle.", "without the inhibitor": "By r²SCAN+rVV10, on TiN(100) the precursor binds by 8.8 eV and stays, and is assumed to be taken up at every collision, which is an upper limit, as any barrier on its way in is left out. On TiN(100) its bound state already has a bond far longer than in the gas, and so is partly reacted. On SiO₂ the precursor is taken up by reacting (O–H* + RuO₄ → O–RuO₃(OH)*), at under 10^-10 s⁻¹, or at about 10^-6 s⁻¹ if that product, which can fall back, is used up at once. Its calculated uptake is at least tenfold faster on TiN(100) by all 3 methods."}}, "run_times": {"about": "Measured hours of all the calculations that this pair draws on, most of which other records share. A card is a GPU.", "programs": ["dft", "dft", "PET-MAD-S 1.6.0", "simple-dftd3 1.7"], "r²SCAN+rVV10": {"core_hours": 1109.84}, "rev-vdW-DF2": {"core_hours": 113.41}, "optB88-vdW": {"core_hours": 125.2}, "HSE06-D3(BJ)": {"core_hours": 9.5, "card_hours": 0.09}, "ωB97M-V": {"core_hours": 13.71, "card_hours": 0.15}, "searches, and other runs": {"core_hours": 437.7, "card_hours": 0.2}}}